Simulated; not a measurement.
{"formula": "TmNiGa", "space_group": "Pnma", "property": "surface energy and work function", "of": {"face": "(1 0 1)", "termination": "TmNi, with Tm at 0.13 Å beneath it as cut"}, "method": {"name": "r²SCAN on a slab", "program": "our DFT code", "known_error": "In our r²SCAN tests, work functions were 0.2 eV too low on average and up to 0.7 (37 faces of 16 crystals), and five elements' mean surface energies within 21% of measurement; compounds' are untested."}, "notes": ["The slab has no spin, so any moment that Ni would take up at the face is left out.", "The surface stress is rough: in our test on one face of a metal, it went from 0.8 to 1.9 N/m with the mesh and the thickness.", "The cut breaks 14.4 Tm–Ga (3.02 to 3.07 Å), 14.4 Tm–Ni (2.78 to 3.04 Å), 14.4 Tm–Tm (3.45 to 3.54 Å) and 4.8 Ni–Ga (2.48 Å) bonds per nm², for the two new faces together.", "The slab is bare and stoichiometric. A learned potential (PET-OMat) chose its cut and starting positions, from which r²SCAN relaxed it. A reconstruction may have been missed, and no other thickness was tried.", "The remaining notes are on the crystal's structure and ground state.", "Tm is calculated as trivalent, with its 4f electrons held in the core, so their moment and levels are left out. Its PAW file is pslibrary's, regenerated with an added f projector that was set by agreement with VASP."], "caution": "The crystal's structure or ground state is in some doubt; see the notes after the results.", "values": {"surface_energy_J_per_m2": 1.28, "work_function_eV": 3.19, "tensile_surface_stress_averaged_over_directions_N_per_m": 0.6, "outer_atoms_move_out_from_slab_middle_A": {"Ni": -0.7, "Tm": -0.17}}, "structure": {"cell": {"a": 6.721, "b": 4.226, "c": 7.197}, "sites": [["Tm", "4c", 0.0169, 0.25, 0.1968], ["Ni", "4c", 0.2901, 0.25, 0.9059], ["Ga", "4c", 0.178, 0.25, 0.5783]], "relaxed_in": "r²SCAN", "starting_structure": "a calculated one from the Materials Project", "slab": {"atoms": 36, "thickness_A": 14.7, "surface_cell": {"a": 4.23, "b": 9.85, "gamma": 90.0}}}, "ground_state": {"method": "r²SCAN", "program": "our DFT code", "energy_above_hull_meV_per_atom": 0, "magnetic_order_without_4f_moments": "none"}, "notes_on_the_results": {"notes": ["The remaining notes are on the crystal's structure and ground state.", "Learned potentials relaxed some other structures of this formula and put them higher, and DFT didn't calculate them, so one may still be lower."]}, "run_times": {"this_property": ["The learned potential PET-OMat, first guess at the structure, which DFT may not use (12 atoms): 9 s on 4 vCPUs (Intel Xeon).", "The learned potential PET-OMat, screening and relaxations of candidate slabs, 3 runs (at most 112 atoms): from 59 s (1 face) to 3.5 min (13 faces) on 16 vCPUs, summing to 5.4 min.", "Our DFT code, r²SCAN relaxation in a fixed cell (36 atoms, 36 k-points, cell with vacuum, 7 steps): 6 s on one H100 GPU.", "Our DFT code, r²SCAN single point (36 atoms, 78 k-points, cell with vacuum): 55 s on 16 vCPUs (AMD EPYC).", "Our DFT code, r²SCAN single point, 2 runs (12 atoms): 57 s (1,040 k-points) and 2.0 min (1,092 k-points) on 4 vCPUs (Intel Xeon 6975P-C).", "Our DFT code, r²SCAN relaxation in a fixed cell, 2 runs (24 atoms, 54 k-points, cell with vacuum, 5 steps): 58 s to 2.2 min each on 16 vCPUs (Intel Xeon).", "Our DFT code, r²SCAN single point, 3 runs: from 52 s (12 atoms, 1,170 k-points) to 93 s (24 atoms, 117 k-points, cell with vacuum) on 16 vCPUs (Intel Xeon), summing to 3.6 min.", "Together these used 3.7 vCPU-hours and 6 s of an H100.", "These runs were for 3 cuts of its faces together."]}}